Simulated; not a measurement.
{"property": "local vibrational modes of a defect", "host": "bulk 2H-WS₂", "formula": "WS2", "defect": "C on a site of S paired with C on a site of S", "symbol": "C_S–C_S", "charge": "-2", "space_group_of_the_host": "P6_3/mmc", "series": ["Local modes of C on a site of S paired with another defect, in bulk 2H-WS₂", "Local modes of C_S–C_S in bulk 2H-WS₂, by charge", "Local modes of C_S–C_S(-2) across hosts"], "method": "Every value is calculated by DFT, and not measured, in the plane-wave PAW program VASP 6.6.1, and is in the meta-GGA r²SCAN unless it's under another method's name. The cell has 72 sites, on the measured lattice (Schutte et al., Journal of Solid State Chemistry, 1987, doi:10.1016/0022-4596(87)90057-0), with one mean-value k-point, a cutoff of 500 eV and the PAW files C_GW_new, S_GW and W_sv_GW. Its charge has a uniform background, and its forces no correction for that. Each run began with a rough one in PBEsol, from neutral atoms, whose mismatch in charge can set off a BRMIX warning there. The form and spin that it starts from were the lowest at this charge in HSE06, in a search of many sites, shapes and spins in our DFT code, on an earlier build, in which this charge is stable for some Fermi levels. That leaves out states whose carrier spreads into the host's bands. Such a search misses a lower form in about 4% of cases. r²SCAN relaxed that start, and moved each light atom (C#2 and C#1) by ±0.02 Å along three axes. The other force constants began as the perfect supercell's in r²SCAN, with guessed springs for new bonds. Those that a local mode needs were then calculated, by further moves along it, until at least 95% of it lay along calculated moves. That analysis is by our own code. To compare methods, the screened hybrid HSE06 and the GGAs PBEsol and RPBE were each set to relax the defect in that cell, and to move it there along the highest of those modes, up to three (only the highest of a degenerate set), allowing for a small change in their shape. All keep that one lattice. Each method's own would change its values. There is no dispersion term, spin–orbit coupling, temperature or zero-point expansion of the lattice.", "lab_check": "For modes of heavier atoms, r²SCAN passed a check against 45 measured lines in semiconductors, with none in an oxide. It found no mode for one. Its harmonic values of the rest were 2.0% off on average and 9% at worst, and its changes between defects in one host were 8% off, with the right sign in 269 of the 270 that were over 3%. HSE06 was about 2% off, and PBEsol and RPBE 3 to 4% too low. Over both H and heavier atoms, 45 isotope shifts were 4.6% off. Most of the measured lines were read in abstracts, reviews and tables, and no mode in a gap of the host's bands was among them.", "known_error": "In 95 defects in oxides, nitrides and other crystals with wide gaps, a cell of about twice this size changed local modes by 0.5% on average and 2.6% at most, but for one that relaxed otherwise. A 2×2×2 k-mesh changed those of about 120 defects by 0.2% on average and 3% at most. Harder PAW files at 950 eV changed 115 defects' modes by 0.5% on average and 7% at most. Moving every atom changed three defects' by at most 0.2%. A mode near a band's edge can count as local in one cell and not in another, and one can be missed if it's weakly localised, above all in a gap, or if it lies mostly on a displaced neighbour. Under 1,000 cm⁻¹ HSE06's values, which come from its forces, are now and then rough. ", "definitions": "A local mode here lies outside the perfect crystal's phonon bands (over 1% above their top, or in a gap and 2.5% clear of them), and has at least 30% of its kinetic energy on the light atoms and their neighbours. The defect's other atoms may have modes of their own, which are given apart, and only where they were calculated and lie over 2% above the bands. The point group is that of the atoms within about 3 Å of the defect, to 0.05 Å. Modes that it makes degenerate are given as one, at their mean, since the cell's shape and its k-points can split them, and can lower the point group too. Wavenumbers are harmonic unless they're called anharmonic, and are for each element's commonest isotope. Whether a mode shows in infrared absorption or Raman scattering isn't calculated. A light atom's force constants and own wavenumbers are with every other atom held, along its three principal axes, and aren't lines of a spectrum. Its quartiles are those of the wavenumbers among which its kinetic energy along that axis is shared once all atoms move. Inside the host's bands these are rough, since they rest mostly on the perfect crystal's force constants, and are no sharp lines. A small v is a vacancy.", "structure_in_r²SCAN": {"shape": "One C lies 0.70 Å from a 3-fold site of S, with 1 C at 1.72 Å and 3 W at 2.03 Å. One C lies 0.70 Å from a 3-fold site of S, with 1 C at 1.72 Å and 3 W at 2.03 Å. Those two atoms are 1.72 Å apart.", "point_group": "D3h", "atoms_Å": {"C#1": "0.000 0.000 0.000", "C#2": "0.000 0.000 -1.722", "W#3": "-0.002 1.838 -0.860", "W#4": "1.594 -0.919 -0.861", "W#5": "-1.596 -0.917 -0.861"}, "largest_force_left_eV/Å": 0.005}, "electrons_in_r²SCAN": {"net_spin_μB": 0, "least_gap_within_one_spin_at_the_k_point_eV": 0.83, "energies_of_other_net_spins_above_it_unrelaxed_eV": {"2 μB": 0.94}}, "top_of_the_host's_phonon_bands_in_r²SCAN": "449 cm⁻¹, from the force constants of a perfect cell of 120 sites. Those lack the long-range field of the longest longitudinal optical waves, which may lie higher, or in a gap. Without that field a gap among the optical bands can also close, and a mode in it then isn't listed.", "local_modes": [{"r²SCAN_wavenumber_cm⁻¹": 730, "degeneracy": 2, "split_in_this_cell_into_cm⁻¹": [731, 728], "lies": "62% above the host's phonon bands", "motion": "It's shared by C#1 and C#2.", "shares_of_its_kinetic_energy": {"C#1": 0.52, "C#2": 0.43}, "isotopes_in_r²SCAN": [{"change": "¹³C in place of ¹²C at C#2 and C#1", "wavenumber_cm⁻¹": 703, "shift_cm⁻¹": -27.0}], "by_method_cm⁻¹": {"r²SCAN": 731, "HSE06": 738, "PBEsol": 712, "RPBE": 711}, "methods'_range_as_%_of_their_mean": 3.7}, {"r²SCAN_wavenumber_cm⁻¹": 725, "degeneracy": 2, "split_in_this_cell_into_cm⁻¹": [729, 721], "lies": "61% above the host's phonon bands", "motion": "It's shared by C#1 and C#2.", "shares_of_its_kinetic_energy": {"C#2": 0.54, "C#1": 0.45}, "isotopes_in_r²SCAN": [{"change": "¹³C in place of ¹²C at C#2 and C#1", "wavenumber_cm⁻¹": 696, "shift_cm⁻¹": -28.2}], "by_method_cm⁻¹": {"r²SCAN": 729, "HSE06": 744, "PBEsol": 714, "RPBE": 709}, "methods'_range_as_%_of_their_mean": 4.7}, {"r²SCAN_wavenumber_cm⁻¹": 674, "degeneracy": 1, "lies": "50% above the host's phonon bands", "motion": "It's shared by C#1 and C#2.", "shares_of_its_kinetic_energy": {"C#1": 0.48, "C#2": 0.48}, "moves_for_a_longest_of_1": {"C#1": "0.01 0.01 1.00", "C#2": "0.00 0.01 -1.00"}, "changes_of_bonds_with_those_moves": {"C#1–C#2": 2.0, "C#2–W#3": 0.45, "C#2–W#4": 0.47, "C#2–W#5": 0.47, "C#1–W#3": 0.46, "C#1–W#4": 0.46, "C#1–W#5": 0.47}, "direction_of_C#1's_move": "1° from the c axis", "isotopes_in_r²SCAN": [{"change": "¹³C in place of ¹²C at C#2 and C#1", "wavenumber_cm⁻¹": 649, "shift_cm⁻¹": -25.3}], "by_method_cm⁻¹": {"r²SCAN": 674, "HSE06": 708, "PBEsol": 673, "RPBE": 641}, "methods'_range_as_%_of_their_mean": 9.9}, {"r²SCAN_wavenumber_cm⁻¹": 482, "degeneracy": 1, "lies": "7% above the host's phonon bands", "motion": "It's shared by C#1 and C#2.", "shares_of_its_kinetic_energy": {"C#2": 0.4, "C#1": 0.4, "W#3": 0.03, "W#4": 0.03, "W#5": 0.03}, "moves_for_a_longest_of_1": {"C#1": "0.00 -0.01 -1.00", "C#2": "0.00 0.01 -1.00", "W#3": "0.00 0.00 0.07", "W#4": "0.00 0.00 0.07", "W#5": "0.00 0.00 0.07"}, "changes_of_bonds_with_those_moves": {"C#2–W#3": 0.45, "C#2–W#4": 0.46, "C#2–W#5": 0.45, "C#1–W#3": -0.45, "C#1–W#4": -0.46, "C#1–W#5": -0.45}, "direction_of_C#2's_move": "0° from the c axis", "isotopes_in_r²SCAN": [{"change": "¹³C in place of ¹²C at C#2 and C#1", "wavenumber_cm⁻¹": 468, "shift_cm⁻¹": -14.3}]}, {"r²SCAN_wavenumber_cm⁻¹": 195, "degeneracy": 1, "lies": "in the gap between the host's phonon bands, from 190 to 299 cm⁻¹", "motion": "It's mostly a motion of other atoms, with under a tenth of its kinetic energy on C#2 and C#1.", "shares_of_its_kinetic_energy": {"W#4": 0.27, "W#5": 0.26, "W#3": 0.25}, "moves_for_a_longest_of_1": {"C#1": "0.00 0.01 1.00", "C#2": "-0.01 0.01 -1.00", "W#3": "0.03 -0.95 0.00", "W#4": "-0.88 0.48 0.00", "W#5": "0.87 0.44 0.00"}, "changes_of_bonds_with_those_moves": {"C#1–C#2": 2.0, "C#2–W#3": -0.45, "C#2–W#4": -0.47, "C#2–W#5": -0.46, "C#1–W#3": -0.45, "C#1–W#4": -0.48, "C#1–W#5": -0.46}, "isotopes_in_r²SCAN": [{"change": "¹³C in place of ¹²C at C#2 and C#1", "wavenumber_cm⁻¹": 195, "shift_cm⁻¹": -0.3}]}], "light_atoms_in_r²SCAN": [{"atom": "C#2", "neighbours_Å": {"C#1": 1.722, "W#3": 2.03, "W#4": 2.032, "W#5": 2.032}, "principal_axes": [{"axis": "-0.99 0.15 0.00", "force_constant_eV/Å²": 22.8, "own_wavenumber_cm⁻¹": 718, "quartiles_cm⁻¹": [730, 730, 730]}, {"axis": "0.15 0.99 0.01", "force_constant_eV/Å²": 22.4, "own_wavenumber_cm⁻¹": 713, "quartiles_cm⁻¹": [720, 720, 730]}, {"axis": "0.00 -0.01 1.00", "force_constant_eV/Å²": 14.3, "own_wavenumber_cm⁻¹": 569, "quartiles_cm⁻¹": [480, 480, 670]}]}, {"atom": "C#1", "neighbours_Å": {"C#2": 1.722, "W#3": 2.03, "W#4": 2.031, "W#5": 2.032}, "principal_axes": [{"axis": "-0.98 0.19 0.00", "force_constant_eV/Å²": 22.7, "own_wavenumber_cm⁻¹": 718, "quartiles_cm⁻¹": [730, 730, 730]}, {"axis": "0.19 0.98 -0.01", "force_constant_eV/Å²": 22.5, "own_wavenumber_cm⁻¹": 713, "quartiles_cm⁻¹": [720, 730, 730]}, {"axis": "0.00 0.01 1.00", "force_constant_eV/Å²": 14.3, "own_wavenumber_cm⁻¹": 569, "quartiles_cm⁻¹": [480, 480, 670]}]}], "bonds_by_method_Å": {"C#1–C#2": {"r²SCAN": 1.722, "HSE06": 1.687, "PBEsol": 1.708, "RPBE": 1.761}}, "host_crystal": {"primitive_cell_Å": ["3.1530 0.0000 0.0000", "-1.5765 2.7306 0.0000", "0.0000 0.0000 12.3230"], "supercell_matrices": {"72 sites": [[-2, 2, 0], [-4, -2, 0], [1, 0, 1]]}}, "run_times": ["r²SCAN relaxation, force constants and local modes, in VASP, in the small cell (72 atoms): 4,296 s on 16 vCPUs (Intel Xeon).", "HSE06 relaxation and displacements, in VASP, in the small cell (72 atoms): 3,984 s on 32 vCPUs (AMD EPYC).", "PBEsol relaxation and displacements, in VASP, in the small cell (72 atoms): 987 s on 16 vCPUs (AMD EPYC).", "RPBE relaxation and displacements, in VASP, in the small cell (72 atoms): 640 s on 16 vCPUs (Intel Xeon).", "r²SCAN single point at another spin, in VASP, in the small cell (72 atoms): 201 s on 16 vCPUs (Intel Xeon)."]}